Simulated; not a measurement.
{"formula": "BaBe2As2", "space_group": "I4/mmm", "property": "band gap", "method": {"name": "HSE06, without phonons or spin–orbit coupling, but for the values that name the coupling", "program": "dft", "known_error": "In our tests on 27 semiconductors to which it gave under 1 eV, HSE06 missed the measured gap by 0.2 eV on average."}, "notes": ["The change that spin–orbit coupling makes to the gap is from HSE06 made self-consistent with it.", "In our tests on 16 gaps under 4 eV, HSE06 with the coupling was 0.2 eV narrower than measured on average, and it can be 1 eV narrower in an ionic crystal.", "Coordinates of k are in the reciprocal axes of the conventional cell."], "values": {"band_gap_eV": 0.69, "gap_type": "indirect", "valence_top_at": "Γ", "conduction_bottom_at": "zone-boundary point k = (0, 0, 1)", "least_direct_gap_eV": 0.81, "least_direct_gap_at": "Γ", "band_gap_with_spin_orbit_eV": 0.56, "least_direct_gap_with_spin_orbit_eV": 0.68}, "structure": {"cell": {"a": 3.869, "c": 13.232}, "sites": [["Ba", "2a", 0, 0, 0], ["Be", "4d", 0, 0.5, 0.25], ["As", "4e", 0, 0, 0.349]], "relaxed_in": "r²SCAN", "starting_structure": "a calculated one from the Open Quantum Materials Database"}, "ground_state": {"method": "r²SCAN", "program": "dft", "energy_above_hull_meV_per_atom": 0, "band_gap_eV": 0.41, "magnetic_order": "none"}, "run_times": {"this_property": ["HSE06 single point with band energies (5 atoms, 147 k-points, bands at 2 k-points): 10 s on 16 vCPUs (Intel Xeon).", "r²SCAN+SOC single point with band energies (5 atoms, 147 k-points, with a search for the band edges over many further k-points): 5 s on 16 vCPUs (Intel Xeon).", "HSE06+SOC single point with band energies, 4 runs (5 atoms, 147 k-points): from 46 s (bands at 1 k-point) to 1.7 min (bands at 3 k-points) on 16 vCPUs (Intel Xeon), summing to 4.9 min.", "Together these used 82 vCPU-minutes."]}}